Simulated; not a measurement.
{"formula": "HfFeAl5", "space_group": "P4/mmm", "property": "magnetic moments under pressure", "method": {"name": "r²SCAN, from cells of slightly less and more volume with the shape and atoms relaxed, at 0 K", "program": "dft", "known_error": "In our tests of r²SCAN on three strongly magnetic metals, the net moment's fall with pressure was within 12% of the measured one in two of them, but three times too small in YFe₂, and in 29 crystals whose d ln m/d ln V was 1 or more, another meta-GGA found no magnetic order in half, and typically differed by a factor of two in the rest."}, "notes": ["The values leave out spin–orbit coupling.", "The remaining notes are on the crystal's structure and ground state.", "r²SCAN puts the magnetic metals Cr, Fe and Co too low in energy beside many of their compounds, so one that has been made can seem unstable, most of all where that element is among its competing phases.", "r²SCAN can give a metal moments that are too large, or that the real one lacks, and can choose the wrong order."], "values": {"log_moment_slope_with_log_volume": 4.35, "hydrostatic_bulk_modulus_GPa": 111}, "structure": {"cell": {"a": 4.095, "c": 6.676}, "sites": [["Hf", "1a", 0, 0, 0], ["Fe", "1b", 0, 0, 0.5], ["Al", "1c", 0.5, 0.5, 0], ["Al", "4i", 0, 0.5, 0.3055]], "relaxed_in": "r²SCAN", "starting_structure": "a calculated one from the Alexandria database"}, "ground_state": {"method": "r²SCAN", "program": "dft", "energy_above_hull_meV_per_atom": 26, "magnetic_order": "antiferromagnetic"}, "notes_on_the_results": {"notes": ["With 2% less and more volume (steps of 0.02 in ln V), and the shape and atoms relaxed, in the same magnetic order, the pressure changes by +2.31 and −2.14 GPa, which is a bulk modulus of 111 GPa. Each 1% of volume changes a by 0.35% and c by 0.31%.", "The integral of the spin density's size, which is 0.26 μB per atom, changes by −9.24% when squeezed and by +8.16% when stretched, so d ln m/d ln V is 4.35."]}, "run_times": {"this_property": ["r²SCAN relaxation in a fixed cell, 5 runs (14 atoms, 392 k-points, spin-polarised): from 20 s (2 steps) to 29 s (3 steps) on 16 vCPUs (AMD EPYC), summing to 2.1 min."]}}